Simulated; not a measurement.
{"formula": "CrAm6Si2S14", "space_group": "P3", "property": "Bader charges", "method": {"name": "r²SCAN, with Bader's analysis of the density", "program": "our DFT code", "known_error": "In our tests on over 100 crystals, our DFT code's and VASP's mean charges of an element differed by 0.01 e in the median, and by about 0.3 e at most, in perchlorates, where our DFT code's match a calculation with all the electrons."}, "notes": ["Sites are numbered by element in the order of the structure's list, and are given only where an element's atoms differ by 0.05 e or more.", "A Bader charge is not an oxidation state: in a salt it's usually smaller, and in an alloy it also counts how the atoms share the space.", "Our own script averages the atoms' charges, and gives any maximum of the density on a bond between two like atoms of a non-metal or metalloid to those atoms.", "Electrons between the atoms, as in an electride, count as an atom's unless the density has a maximum there.", "The values leave out spin–orbit coupling.", "The remaining notes are on the crystal's structure and ground state.", "Nearly all the compounds of Am from which the hull is built are copies of like elements' compounds, so a missing competing phase is likelier than usual.", "A partly filled 5f shell has several states in r²SCAN, and a calculation can end in one that is up to 0.1 eV per atom above the lowest, with another gap and another ranking of the magnetic orders. In our tests against measurement, r²SCAN bound trivalent americium too weakly, by about 0.8 eV for each Am atom, and tetravalent by 0.4. So it can make americium divalent where it really isn't.", "The ground state's moments on americium are the spins alone, without the orbital moments that spin–orbit coupling brings. In trivalent americium, the usual kind, the orbital moment cancels the spin, so americium may really have no moment.", "r²SCAN puts the filled 5f levels of americium too high and the empty ones too low, which can close a gap, and then makes its magnetic order unreliable.", "Without a U, r²SCAN can turn an insulating sulfide or selenide with moments into a metal, as r²SCAN did GaV₄S₈ in our tests, though most such metals had no gap in HSE06 either.", "r²SCAN can give a metal moments that are too large, or that the real one lacks, and can choose the wrong order."], "caution": "The crystal's structure or ground state is in some doubt; see the notes after the results.", "values": {"mean_charges_e": {"Cr": 1.36, "Am": 1.76, "Si": 2.72, "S": -1.24}, "charges_of_unlike_sites_e": {"S1": -1.38, "S2": -1.35, "S3": -1.13, "S4": -1.31, "S5": -1.12, "S6": -1.31}, "mean_basin_volumes_Å3": {"Cr": 9.9, "Am": 20.1, "Si": 5.4, "S": 25.9}}, "structure": {"cell": {"a": 10.047, "c": 5.756}, "sites": [["Cr", "1a", 0, 0, 0.0002], ["Am", "3d", 0.1277, 0.356, 0.7336], ["Am", "3d", 0.3598, 0.2371, 0.2273], ["Si", "1b", "1/3", "2/3", 0.147], ["Si", "1c", "2/3", "1/3", 0.6478], ["S", "1b", "1/3", "2/3", 0.5096], ["S", "1c", "2/3", "1/3", 0.0121], ["S", "3d", 0.0793, 0.2345, 0.2278], ["S", "3d", 0.1099, 0.5836, 1.0037], ["S", "3d", 0.2345, 0.1498, 0.7672], ["S", "3d", 0.5199, 0.1101, 0.5083]], "relaxed_in": "r²SCAN", "starting_structure": "a guess, made by putting other elements into another crystal's structure, with its cell estimated from like compounds, by learned potentials and a fit to DFT's volumes"}, "ground_state": {"method": "r²SCAN", "program": "our DFT code", "energy_above_hull_meV_per_atom": 0, "magnetic_order": "ferrimagnetic", "kind_of_order_is_decided_in_this_method": false}, "notes_on_the_results": {"notes": ["The remaining notes are on the crystal's structure and ground state.", "The magnetic order is undecided, since the lowest states are too close to rank with confidence.", "The Cr ions lie on a symmetry axis and, by a rough count from the net moment, may have their d level partly filled, and no run started from a Jahn–Teller distortion that alternates from ion to ion. So r²SCAN could have missed a gap that needs such a distortion, or an order of the orbitals or charges.", "Spin–orbit coupling takes the ground state's density of states at the Fermi level from 0.46 to 0.63 per eV per atom. So large a change may come from a sharp peak, and is then unreliable."]}, "run_times": {"this_property": ["Our DFT code, r²SCAN single point with Bader charges (23 atoms, 250 k-points, spin-polarised): 5.5 min on 16 vCPUs (Intel Xeon)."]}}